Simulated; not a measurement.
{"formula": "CoPSe", "space_group": "Pca2_1", "property": "effective masses", "method": {"name": "r²SCAN without spin–orbit coupling or phonons, as the bare bands' conductivity masses, averaged over each edge's carriers at 300 K", "program": "The DFT code and BoltzTraP2 26.3.1", "known_error": "We have no test on the edges of a gap that may lie between d levels, whose masses depend strongly on the functional."}, "notes": ["A carrier's mass is the harmonic mean over directions.", "The distance to the next band is the least at one k-point, among the states within 0.1 eV of the edge.", "Coordinates of k are in the reciprocal axes of the conventional cell."], "caution": "Some of these results are doubtful; see the notes after them.", "values": {"electron_mass_mₑ": 1.6, "electron_masses_by_direction_mₑ": {"along a": 1.4, "along b": 1.6, "along c": 1.9}, "electron_density_of_states_mass_mₑ": 2.4, "effective_density_of_conduction_states_at_300_K_per_cm3": 9.5e+19, "conduction_bottom_at": "near k = (0, 0.08, 0)", "distance_to_the_next_conduction_band_eV": 0.02, "hole_mass_mₑ": 0.55, "hole_masses_by_direction_mₑ": {"along b": 0.51, "along a": 0.51, "along c": 0.65}, "hole_density_of_states_mass_mₑ": 2.0, "effective_density_of_valence_states_at_300_K_per_cm3": 7.1e+19, "valence_top_at": "near k = (0.38, 0.37, 0.02)", "distance_to_the_next_valence_band_eV": 0.13}, "structure": {"cell": {"a": 5.578, "b": 5.615, "c": 5.566}, "sites": [["Co", "4a", 0.0127, 0.2337, 0], ["P", "4a", 0.12, 0.1228, 0.3755], ["Se", "4a", 0.1176, 0.6371, 0.1126]], "relaxed_in": "r²SCAN", "starting_structure": "a calculated one from the Alexandria database"}, "ground_state": {"method": "r²SCAN", "program": "dft", "energy_above_hull_meV_per_atom": 22, "magnetic_order": "none"}, "notes_on_the_results": {"notes": ["HSE06 puts the valence top near k = (0.35, 0, 0.35), so the holes' masses may differ from these.", "The remaining notes are on the crystal's structure and ground state.", "The crystal lies 22 meV per atom above another structure of this formula, one from the Materials Project in space group Pbca.", "At its size, the gap in r²SCAN is typically 20 to 40% too narrow, by our tests, and can be under half the real one."]}, "run_times": {"this_property": ["r²SCAN single point with band energies, 2 runs (12 atoms, 54 k-points): 9 s (bands at 2 k-points) and 21 s (bands at 66 k-points) on 4 vCPUs (AMD EPYC).", "r²SCAN single point with band energies, 5 runs (12 atoms, 54 k-points): from 18 s (bands at 245 k-points) to 28 s (bands at 320 k-points) on 16 vCPUs (AMD EPYC), summing to 1.9 min.", "BoltzTraP2, band interpolation and Boltzmann transport (12 atoms, 8 bands, 792 irreducible k-points): 27 s on 4 vCPUs (AMD EPYC).", "Together these used 34 vCPU-minutes."]}}